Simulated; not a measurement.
{"series": "Capture at the levels of Au_Si in SiGe, ordered as zinc blende (the real alloy is random)", "what_changes": "the charge", "about": "These values are gathered from the members' own records, and the series may have further members that aren't given here. A pair of members is compared in the methods that have both. The methods disagree on it if two put it in opposite orders, each by more than any stated margin, and it's otherwise too close to tell if one is within that margin. Signs are counted likewise. A percentage is null where the mean size is within the margin. Agreement between methods doesn't show that they're right.", "quantities": [{"quantity": "the level above the valence band, in eV", "methods_and_checks": ["DFT, in supercells of 120 to 224 sites, with the screened hybrid HSE06, r²SCAN with 1/ε∞ of exact exchange (DD-r²SCAN), the middle-range hybrid HISS and plain r²SCAN. Each has its own band edges and its own curves, along the line between the two charges' minima. A small v is a vacancy. HSE06's levels passed their lab check, missing 55 measured ones, mostly in Si, Ge and GaN, by 0.13 eV on average (10% of the gap), while HISS's and r²SCAN's failed it. HSE06's differences within a host missed by 0.14 eV, nearly their own mean size, its only three in oxides were about 0.4 eV too shallow, and no gate oxide or silicon nitride was checked."], "members": [{"member": "(+1/0)", "note": "Its own record has further notes.", "HSE06": 0.17, "DD-r²SCAN": 0.19, "HISS": 0.29, "r²SCAN": 0.05}, {"member": "(0/-1)", "note": "Its own record has further notes.", "HSE06": 0.47, "DD-r²SCAN": 0.47, "HISS": 0.6, "r²SCAN": 0.36}, {"member": "(-1/-2)", "note": "Its own record has further notes. It's outside the gap in r²SCAN."}]}, {"quantity": "the mean of the two charges' relaxation energies, in eV", "methods_and_checks": ["DFT, in supercells of 120 to 224 sites, with the screened hybrid HSE06, r²SCAN with 1/ε∞ of exact exchange (DD-r²SCAN), the middle-range hybrid HISS and plain r²SCAN. Each has its own band edges and its own curves, along the line between the two charges' minima. A small v is a vacancy. These missed their lab check: 20 in HSE06, mostly in GaN, were too large by 0.17 eV on average (53% of their mean), as an offset and not a factor, though changes within a host were good to 28%."], "members": [{"member": "(+1/0)", "note": "Its own record has further notes.", "HSE06": 0.12, "DD-r²SCAN": 0.1, "HISS": 0.1, "r²SCAN": 0.06}, {"member": "(0/-1)", "note": "Its own record has further notes.", "HSE06": 0.11, "DD-r²SCAN": 0.1, "HISS": 0.14, "r²SCAN": 0.06}, {"member": "(-1/-2)", "note": "Its own record has further notes.", "HSE06": 0.1, "DD-r²SCAN": 0.09, "HISS": 0.11, "r²SCAN": 0.08}], "agreement": {"margin": 0.03, "all methods": {"on_each_member's_sign": {"agree": 3, "disagree": 0}, "on_each_pair's_order": {"agree": 0, "disagree": 0, "too_close_to_tell": 3}}, "DD-r²SCAN against HSE06": {"on_each_member's_sign": {"agree": 3, "disagree": 0}, "on_each_pair's_order": {"agree": 0, "disagree": 0, "too_close_to_tell": 3}, "mean_difference": -0.0133, "mean_absolute_difference_as_percent_of_the_mean_size": 12.1, "mean_absolute_difference_in_changes_between_members_as_percent_of_their_mean_size": null}, "HISS against HSE06": {"on_each_member's_sign": {"agree": 3, "disagree": 0}, "on_each_pair's_order": {"agree": 0, "disagree": 0, "too_close_to_tell": 3}, "mean_difference": 0.00667, "mean_absolute_difference_as_percent_of_the_mean_size": 18.2, "mean_absolute_difference_in_changes_between_members_as_percent_of_their_mean_size": null}, "r²SCAN against HSE06": {"on_each_member's_sign": {"agree": 3, "disagree": 0}, "on_each_pair's_order": {"agree": 0, "disagree": 0, "too_close_to_tell": 3}, "mean_difference": -0.0433, "mean_absolute_difference_as_percent_of_the_mean_size": 39.4, "mean_absolute_difference_in_changes_between_members_as_percent_of_their_mean_size": null}}}, {"quantity": "the classical barrier to capturing an electron, in eV, where the level is in the gap and the curves give one under 2.5", "methods_and_checks": ["DFT, in supercells of 120 to 224 sites, with the screened hybrid HSE06, r²SCAN with 1/ε∞ of exact exchange (DD-r²SCAN), the middle-range hybrid HISS and plain r²SCAN. Each has its own band edges and its own curves, along the line between the two charges' minima. A small v is a vacancy. These missed their lab check: half of 16 in HSE06 were 0.12 to 2.3 eV where the measured activation energy is under 0.09, so a high one doesn't show that the real capture is slow."], "members": [{"member": "(+1/0)", "note": "Its own record has further notes. HSE06's is not found, as too few points count. DD-r²SCAN's rests on an extended curve."}, {"member": "(0/-1)", "note": "Its own record has further notes. HSE06's is not found, as too few points count. HISS's and r²SCAN's rest on an extended curve."}, {"member": "(-1/-2)", "note": "Its own record has further notes.", "HSE06": 0.0, "DD-r²SCAN": 0.01, "HISS": 0.03}]}, {"quantity": "the classical barrier to capturing a hole, in eV, where the level is in the gap and the curves give one under 2.5", "methods_and_checks": ["DFT, in supercells of 120 to 224 sites, with the screened hybrid HSE06, r²SCAN with 1/ε∞ of exact exchange (DD-r²SCAN), the middle-range hybrid HISS and plain r²SCAN. Each has its own band edges and its own curves, along the line between the two charges' minima. A small v is a vacancy. These missed their lab check: half of 16 in HSE06 were 0.12 to 2.3 eV where the measured activation energy is under 0.09, so a high one doesn't show that the real capture is slow."], "members": [{"member": "(+1/0)", "note": "Its own record has further notes. HSE06's, DD-r²SCAN's and HISS's rest on an extended curve.", "HSE06": 0.01, "DD-r²SCAN": 0.02, "HISS": 0.04, "r²SCAN": 0.0}, {"member": "(0/-1)", "note": "Its own record has further notes. HSE06's, DD-r²SCAN's and HISS's rest on an extended curve."}, {"member": "(-1/-2)", "note": "Its own record has further notes. HSE06's is not found, as too few points count."}]}]}